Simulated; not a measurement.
{"property": "capture of carriers at a defect's level", "host": "Hf₀.₅Zr₀.₅O₂ in hafnia's polar orthorhombic form, with Hf and Zr in alternate (001) planes", "formula": "HfZrO4", "space_group": "Pc", "defect": "La on a site of Zr", "symbol": "La_Zr", "level": "(+1/0)", "series": ["Capture at the levels of La_Zr in Hf₀.₅Zr₀.₅O₂ in hafnia's polar orthorhombic form, with Hf and Zr in alternate (001) planes", "Capture at the (+1/0) level of La_Zr in Hf₀.₅Zr₀.₅O₂ in hafnia's polar orthorhombic form, with Hf and Zr in alternate (001) planes, alone and with a neighbouring defect", "Capture at the (+1/0) level of defects on a site of Zr in Hf₀.₅Zr₀.₅O₂ in hafnia's polar orthorhombic form, with Hf and Zr in alternate (001) planes", "Capture at the (+1/0) level of La on a cation's site, in several hosts"], "method": "Every value is calculated by DFT, and not measured, in our plane-wave PAW DFT code. Each is under its method's name: the screened hybrid HSE06; DD-r²SCAN, which is r²SCAN with a share of 1/ε∞ = 0.205 of unscreened exact exchange; the middle-range hybrid HISS; or plain r²SCAN, whose gap is too narrow. The cell has 144 sites, on r²SCAN's lattice, with one mean-value k-point and smooth cutoffs centred on 510 eV (HSE06 and HISS) and 540 eV (DD-r²SCAN and r²SCAN). Each charge's start came from a search of many sites, shapes and spins in r²SCAN and HSE06, on an earlier build. HSE06 relaxed those starts. To find two states that a downhill path joins, one charge's structure is then given the other charge and relaxed. Each method relaxed both states at those spins, and followed each along the line through the minima, with closed shells kept unpolarised. Lower electronic states were searched for at both minima's structures, and not at the other points. The points take a looser SCF tolerance than the default, which moved a test's energy by under 0.2 meV. Where the carrier leaves its orbital on the defect, the difference of the two curves is extended as a straight line. Levels have Kumagai and Oba's correction (Phys. Rev. B 89, 195205), and count from that method's own band edges. The ions beyond the cell are added, as a second vibration that a point charge displaces, to the relaxation energies, Huang–Rhys factors, light, barriers and cross-sections. Cross-sections follow Alkauskas, Yan and Van de Walle (Phys. Rev. B 90, 075202), on each method's anharmonic curves. All take HSE06's electron–phonon coupling with the bands within 26 meV of the edge, uncorrected for the cell's charge, and a point charge's Sommerfeld factor at HSE06's harmonic mean mass. That analysis is by our own code. There is no spin–orbit coupling, dispersion term, vibrational entropy or narrowing of the gap by vibrations.", "lab_check": {"result": "This kind missed most of the marks that were set before it was compared with measurements. Only its levels passed. The figures are HSE06's, mostly for Si, Ge and GaN, and no gate oxide or silicon nitride was checked.", "levels": "Passed in HSE06 and DD-r²SCAN, and missed in the other two. 55 of 57 were found, and missed by 0.13 eV on average (10% of the gap), and by up to 0.67. DD-r²SCAN's missed by 0.13, HISS's by 0.18 and r²SCAN's by 0.28. Differences within a host missed by 0.14 eV, which is 90% of their mean size, though those over 0.2 eV had the right sign in 93% of pairs. The only three in oxides (Ga₂O₃ and ZnO) were all about 0.4 eV too shallow (34 to 71% of their depth). HSE06's gaps of GaN and AlN are 8% too narrow, and the other hybrids' 5 to 16% too wide. Oxides' gaps may be further off.", "relaxation_energies": "Missed. 20 were too large by 0.17 eV on average (53% of the measured mean), as an offset and not a factor, and the other hybrids' were larger still. In GaN about 0.07 eV of that comes from how the measured ones are defined. Changes within a host were good to 28%, and those over 0.1 eV had the right sign in 96% of pairs. Ten phonon energies were 37% too low, largely as they leave out the ions beyond the cell.", "light": "Missed. All 16 energies were too low, by 0.45 eV on average (17%; DD-r²SCAN's missed by 12% and HISS's by 11%) and by up to 1.3 in ZnO, though changes over 0.2 eV within a host all had the right sign. Ten widths in GaN were within 11% on average, but their order was unreliable.", "cross_sections": "Missed badly. 30 of 44 got a value. The 16 that release under three times their relaxation energy were off by a median factor of 10, and by up to 10⁵. The other 14 were off by a median factor of about 6,000, and by up to 10¹⁰ or more, nearly all too low, as were all 7 at attractive centres.", "barriers": "Missed. The cross-sections' own had a value for only 11, which missed by 0.02 eV on average, or as much as their size. Of the 16 classical barriers on the curves, 8 were under 0.1 eV, and the rest were 0.12 to 2.3 eV. So a high barrier or a small cross-section here doesn't show that the real capture is slow."}, "known_error": "A random sample, of 69 levels of 25 defects, was repeated in HSE06 in a cell about twice as large, at one k-point. In gaps over 2 eV the levels moved by 0.3% of the gap on average, the relaxation energies by 1.5% of their mean and the barriers by 5% of theirs. In narrower gaps those were 1.3%, 7% and 27%, the last mostly in a few cases. Cross-sections typically moved under twofold, but at worst by over 10⁵ (in Ge). By the later, fuller set of those repeats, about one in nine distances between the minima, and one in seven Huang–Rhys factors, moved by 10% or more. Searching 26 crossings in all coordinates changed their barriers by about 20% of their mean, and lowered 5 by over 0.1 eV. In a small cell, VASP's HSE06 repeated 172 sums of the two relaxation energies to 0.3% of their mean in the wider gaps, and to 0.5% in the narrower. In one more it ended in another electronic state, and was 55% higher. A barrier that rests on an extended curve is rough. Searching 61 defects again, with three times the random moves, found a lower state at 7 of their 183 stable charges (4%).", "definitions": "Q is the mass-weighted distance along the straight line from the higher charge's minimum (x = 0) to the lower's (x = 1). A charge's relaxation energy is its energy at the other's structure above its own minimum. Its phonon energy is from the cell's curvature along Q about that minimum, and its Huang–Rhys factor counts the phonons in its relaxation. A barrier on the curves is the least classical energy at which the two states meet, with the carrier at its band's edge. Tunnelling or a crossing off the line can make a real activation energy far lower, and a repulsive centre's field adds to it. Marcus's is (released − λ)²/4λ, for the mean relaxation energy λ, where the two are within twofold. A capture is inverted if it releases more than the final charge's relaxation energy. Light's energies are vertical ones, between the level and that band's edge. They're given where they lie in the gap and both charges keep the carrier on the defect, and don't show that it glows. A width is at half height, for a Gaussian. It takes one vibration along the line for all those in the cell, and so is narrower than they would give wherever soft and stiff ones both take part. A cross-section is for direct capture by many phonons alone, into one final structure, and is the coefficient over √(3kT/m), with the density-of-states mass. It leaves out capture through excited or hydrogen-like states, other vibrations, Auger capture and light, so a real one can be far larger. The carrier is taken to be in its band, though many oxides trap holes by themselves. A host's atom between the sites, with an empty site beside it, has sometimes just swung aside by about 1 Å, with its bonds whole. A small v is a vacancy.", "notes_with_values_in_HSE06_unless_they_name_another_method": ["In this host HSE06 traps a hole with no defect, about 0.35 eV from its band's edge. So a defect binds one only by as much as its level is deeper than that.", "Some of these results are doubtful; see the notes after them."], "band_gap_eV": {"HSE06": 5.62, "DD-r²SCAN": 6.33, "HISS": 6.49, "r²SCAN": 4.47}, "level_above_valence_band_eV": {"HSE06": 0.54, "DD-r²SCAN": 0.91, "HISS": 0.99, "r²SCAN": -0.05}, "distance_between_the_minima_u½Å": {"HSE06": 2.97, "DD-r²SCAN": 3.0, "HISS": 3.07, "r²SCAN": 2.56}, "longest_move_of_an_atom_Å": {"HSE06": 0.23, "DD-r²SCAN": 0.2, "HISS": 0.17, "r²SCAN": 0.19}, "part_of_each_relaxation_energy_from_ions_beyond_the_cell_eV": 0.29, "states": [{"charge": 1, "net_spin_μB": 2, "structure_in_HSE06": "One La lies on a 7-fold site of Zr, with 8 O at 2.29 to 3.00 Å.", "relaxation_is_a_rough_one_from_an_extended_curve_in": "HSE06, DD-r²SCAN and r²SCAN", "relaxation_energy_eV": {"HSE06": 1.04, "DD-r²SCAN": 1.14, "HISS": 1.29, "r²SCAN": 0.69}, "phonon_energy_meV": {"HSE06": 29, "DD-r²SCAN": 30, "HISS": 31, "r²SCAN": 24}, "Huang_Rhys_factor": {"HSE06": 29.0, "DD-r²SCAN": 32.0, "HISS": 36.0, "r²SCAN": 21.0}}, {"charge": 0, "net_spin_μB": 1, "structure_in_HSE06": "One La lies on a 7-fold site of Zr, with 8 O at 2.29 to 2.94 Å.", "relaxation_energy_eV": {"HSE06": 1.41, "DD-r²SCAN": 1.39, "HISS": 1.45, "r²SCAN": 0.9}, "phonon_energy_meV": {"HSE06": 32, "DD-r²SCAN": 32, "HISS": 33, "r²SCAN": 31}, "Huang_Rhys_factor": {"HSE06": 38.0, "DD-r²SCAN": 37.0, "HISS": 39.0, "r²SCAN": 23.0}}], "electron_capture": {"reaction": "La_Zr(+1) + e⁻ → La_Zr(0)", "centre": "attractive", "energy_released_eV": {"HSE06": 5.08, "DD-r²SCAN": 5.42, "HISS": 5.5, "r²SCAN": 4.52}, "barrier_rests_on_an_extended_curve_in": "HSE06, DD-r²SCAN, HISS and r²SCAN", "barrier_on_the_curves_eV": {"DD-r²SCAN": "over 2.5", "HISS": "over 2.5", "r²SCAN": "over 2.5"}, "Marcus's_barrier_eV": {"HSE06": "over 2.5", "DD-r²SCAN": "over 2.5", "HISS": "over 2.5", "r²SCAN": "over 2.5"}, "emitted_light_eV": {"HSE06": 3.67, "DD-r²SCAN": 4.04, "HISS": 4.05, "r²SCAN": 3.62}, "its_width_at_0_K_eV": {"HSE06": 0.6, "DD-r²SCAN": 0.58, "HISS": 0.58, "r²SCAN": 0.43}, "doubts_on_the_cross_section": "In HSE06 the capture releases over three times its relaxation energy, where one vibration gives far too little, and other routes usually take over. The coupling along the line is very weak, as it is where symmetry forbids it, so other vibrations, or a band just past the edge, may carry the capture. An attractive centre often captures much faster through its hydrogen-like states.", "direct_multiphonon_cross_section_at_300_K_cm²": {"HSE06": "under 1e-24", "DD-r²SCAN": "under 1e-24", "HISS": "under 1e-24", "r²SCAN": "under 1e-24"}, "in_HSE06": {"coupling_eV_per_u½Å": 0.0011, "coupling_taken_at": "La_Zr(+1)", "Sommerfeld_factor_at_300_K": 9.2}}, "hole_capture": {"reaction": "La_Zr(0) + h⁺ → La_Zr(+1)", "centre": "neutral", "energy_released_eV": {"HSE06": 0.54, "DD-r²SCAN": 0.91, "HISS": 0.99, "r²SCAN": -0.05}, "barrier_rests_on_an_extended_curve_in": "HSE06, DD-r²SCAN and r²SCAN", "barrier_on_the_curves_eV": {"HSE06": 0.07, "DD-r²SCAN": 0.01, "HISS": 0.02}, "Marcus's_barrier_eV": {"HSE06": 0.09, "DD-r²SCAN": 0.03, "HISS": 0.03, "r²SCAN": 0.22}, "absorbed_light_that_frees_the_carrier_eV": {"HSE06": 1.95, "DD-r²SCAN": 2.29, "HISS": 2.45, "r²SCAN": 0.85}, "doubts_on_the_cross_section": "A value over 1.7e-14 cm² passes what s-wave scattering allows at 300 K, so it only shows that the capture is very fast.", "direct_multiphonon_cross_section_at_300_K_cm²": {"HSE06": 2.8e-15, "DD-r²SCAN": 2.3e-14, "HISS": 1.8e-14, "r²SCAN": 6.2e-18}, "its_range_among_the_hybrids_in_decades": 0.9, "in_HSE06": {"coupling_eV_per_u½Å": 0.036, "coupling_taken_at": "La_Zr(+1)", "Sommerfeld_factor_at_300_K": 1.0, "coefficient_at_300_K_cm³_per_s": 2.1e-08, "cross_section_cm²": {"150 K": 1.9e-15, "450 K": 3.5e-15}, "its_activation_energy_near_300_K_eV": 0.02}}, "agreement_between_methods": {"the_level_lies": {"in the gap's lower half": "HSE06, DD-r²SCAN and HISS", "outside the gap": "r²SCAN"}, "the_lower_barrier_on_the_curves_is": {"the hole's": "HSE06, DD-r²SCAN, HISS and r²SCAN"}, "the_electron's_capture_is": {"inverted": "HSE06, DD-r²SCAN, HISS and r²SCAN"}, "the_hole's_capture_is": {"not inverted": "HSE06, DD-r²SCAN, HISS and r²SCAN"}, "range_of_λ_among_the_hybrids_as_percent_of_its_mean": 12}, "atoms_in_HSE06": {"orbital_that_takes_the_carrier": "By Löwdin's projections at x = 0.5 and one k-point, which can make like atoms differ, it has 48% on O9 (mostly p) and 26% on O7 (mostly p), and 12% on the half of the atoms that is furthest from the defect.", "bonds_and_near_distances_that_change_most_Å_from_+1_to_0": ["O7–O9 2.32 → 2.67", "O7–La1 2.505 → 2.366", "O9–Zr2 2.146 → 2.031", "Hf1–O9 2.233 → 2.120", "O8–La1 3.350 → 3.452", "O11–Zr2 2.163 → 2.257", "Zr1–O10 2.154 → 2.241"], "columns": "atom | place at x = 0, in Å from the defect's middle | move to x = 1, in Å | moments at x = 0 and 1, in μB | Bader charges likewise", "nearest_atoms": ["La1 | 0.00 0.00 0.00 | 0.04 0.01 0.02 | 0.07 0.05 | 2.21 2.20", "O1 | 1.42 -1.21 1.32 | 0.02 -0.02 0.03 | 0.01 0.00 | -1.37 -1.38", "O2 | 0.82 2.02 -0.77 | 0.02 0.01 -0.03 | 0.50 0.49 | -1.04 -1.04", "O3 | -0.70 0.96 2.04 | 0.01 -0.02 0.03 | 0.00 0.00 | -1.37 -1.37", "O4 | -1.24 -1.54 -1.35 | 0.03 -0.01 0.01 | 0.00 0.00 | -1.39 -1.39", "O5 | -1.35 -1.50 1.32 | 0.01 -0.01 0.01 | 0.02 0.01 | -1.37 -1.37", "O6 | 1.61 -1.22 -1.35 | 0.02 -0.01 0.00 | 0.00 0.00 | -1.38 -1.38", "O7 | -2.16 0.97 -0.81 | 0.23 0.01 -0.04 | 0.32 0.00 | -1.17 -1.35", "O8 | -0.63 0.87 -3.17 | 0.01 0.02 -0.08 | 0.01 0.00 | -1.38 -1.38", "Zr1 | -2.70 2.71 0.05 | -0.03 -0.12 -0.06 | -0.01 0.00 | 2.72 2.72", "O9 | -4.41 1.54 -0.75 | -0.12 0.07 0.02 | 0.57 0.00 | -1.00 -1.36", "Zr2 | -5.36 -0.22 0.04 | 0.03 0.12 -0.02 | 0.00 0.00 | 2.75 2.74", "O10 | -3.96 3.96 1.28 | 0.00 -0.01 0.00 | 0.00 0.00 | -1.39 -1.39", "Hf1 | -5.00 2.62 -2.61 | -0.01 -0.03 0.07 | 0.01 0.00 | 2.78 2.78", "O11 | -6.58 -1.49 1.29 | -0.01 0.02 0.00 | 0.00 0.00 | -1.38 -1.39", "O12 | -7.03 0.90 -0.72 | -0.09 -0.01 0.01 | 0.03 0.00 | -1.36 -1.37"]}, "curves_in_HSE06": {"columns": "x | Q in u½Å | the cell's energy in eV above its own minimum, of La_Zr(+1) | of La_Zr(0). Brackets mark a point that the curve leaves out, as one charge's electrons are changing their state there or before it, and a dash one that wasn't obtained.", "points": ["-1.53 | -4.54 | 2.629 | –", "-1.16 | -3.44 | 1.423 | –", "-0.78 | -2.33 | 0.619 | –", "-0.41 | -1.20 | 0.157 | (1.459)", "0.00 | 0.00 | 0.000 | 1.123", "0.25 | 0.74 | 0.055 | 0.626", "0.50 | 1.48 | 0.209 | 0.276", "0.75 | 2.23 | 0.436 | 0.068", "1.00 | 2.97 | (0.628) | 0.000", "1.36 | 4.03 | (0.756) | 0.137", "1.75 | 5.18 | – | 0.598", "2.14 | 6.37 | – | 1.400", "2.56 | 7.60 | – | 2.602"]}, "host_crystal": {"primitive_cell_Å": ["0.0000 5.0511 0.0000", "-0.0077 0.0000 5.0781", "5.2654 0.0000 -0.0080"], "supercell_matrix": [[-2, 1, -1], [1, -2, -1], [-1, -2, 1]], "nearest_image_Å": 12.5, "means_over_directions_in_r²SCAN": {"optical_permittivity": 4.88, "static_permittivity": 23.6, "mean_longitudinal_optical_phonon_meV": 83}, "masses_of_one_band_and_valley_in_HSE06": {"electron": {"density_of_states": 1.8, "harmonic_mean": 1.8}, "hole": {"density_of_states": 2.5, "harmonic_mean": 1.7}}}, "notes_on_the_results": {"notes_with_values_in_HSE06_unless_they_name_another_method": ["The search for starts, in HSE06 or r²SCAN, met a state well under its own lowest La_Zr(+1), at this charge or another, in which the host had rearranged further or another defect had formed. That state wasn't taken as a start.", "The search for starts, in HSE06 or r²SCAN, met a state well under its own lowest La_Zr(0), at this charge or another, in which the host had rearranged further or another defect had formed. That state wasn't taken as a start.", "In r²SCAN the level lies outside the gap, so one of the two charges would give up its carrier to a band.", "With no defect, this host traps two holes in HSE06 as an O–O bond, and this level is little deeper than that, if at all. "]}, "run_times": ["HSE06 relaxation and search for lower electronic states in our DFT code, 3 runs (144 atoms): 29 to 44 s each on one H100.", "HSE06 in our DFT code: both charges' relaxations, the points of both curves, and the searches for lower electronic states (144 atoms): 234 s on one H100.", "HSE06 relaxation of the perfect supercell, and band edges in the primitive cell, in our DFT code (144 atoms): 24 s on one H200.", "HSE06 electron–phonon couplings with the band edges in our DFT code (144 atoms): 107 s on one H100.", "DD-r²SCAN in our DFT code: both charges' relaxations, the points of both curves, and the searches for lower electronic states (144 atoms): 329 s on one H100.", "DD-r²SCAN relaxation of the perfect supercell, and band edges in the primitive cell, in our DFT code (144 atoms): 24 s on one H200.", "HISS in our DFT code: both charges' relaxations, the points of both curves, and the searches for lower electronic states (144 atoms): 315 s on one H100.", "HISS relaxation of the perfect supercell, and band edges in the primitive cell, in our DFT code (144 atoms): 34 s on one H200.", "r²SCAN in our DFT code: both charges' relaxations, the points of both curves, and the searches for lower electronic states (144 atoms): 1,377 s on 32 vCPUs (AMD EPYC 9755).", "r²SCAN relaxation of the perfect supercell, and band edges in the primitive cell, in our DFT code (144 atoms): 17 s on 32 vCPUs (AMD EPYC)."]}